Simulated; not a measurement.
{"formula": "NaAgSn2I6", "space_group": "R3", "property": "Bader charges", "method": {"name": "r²SCAN+rVV10, with Bader's analysis of the density", "program": "our DFT code", "known_error": "In our tests on over 100 crystals, our DFT code's and VASP's mean charges of an element differed by 0.01 e in the median, and by about 0.3 e at most, in perchlorates, where our DFT code's match a calculation with all the electrons."}, "notes": ["A Bader charge is not an oxidation state: in a salt it's usually smaller, and in an alloy it also counts how the atoms share the space.", "Our own script averages the atoms' charges, and gives any maximum of the density on a bond between two like atoms of a non-metal or metalloid to those atoms.", "The values leave out spin–orbit coupling.", "The remaining notes are on the crystal's structure and ground state.", "r²SCAN+rVV10 puts Cu's and Ag's filled d levels too high, so such a compound's gap is typically 1 to 2 eV too narrow, and can close.", "With spin–orbit coupling a gap in r²SCAN+rVV10 is usually too narrow, so it needn't be nearer the real one than the gap without."], "values": {"mean_charges_e": {"Na": 0.86, "Ag": 0.42, "Sn": 0.99, "I": -0.54}, "mean_basin_volumes_Å3": {"Na": 10.0, "Ag": 21.1, "Sn": 25.2, "I": 48.5}}, "structure": {"cell": {"a": 7.742, "c": 21.709}, "sites": [["Na", "3a", 0, 0, 0], ["Ag", "3a", 0, 0, 0.5018], ["Sn", "3a", 0, 0, 0.1799], ["Sn", "3a", 0, 0, 0.6816], ["I", "9b", 0.0062, 0.6878, 0.5886], ["I", "9b", -0.0012, 0.3478, 0.7581]], "relaxed_in": "r²SCAN+rVV10", "starting_structure": "a calculated one from the Alexandria database"}, "ground_state": {"method": "r²SCAN+rVV10", "program": "our DFT code", "energy_above_hull_meV_per_atom": 35, "magnetic_order": "none"}, "run_times": {"this_property": ["Our DFT code, r²SCAN+rVV10 single point with Bader charges (10 atoms, 100 k-points): 66 s on 4 vCPUs (Intel Xeon)."]}}